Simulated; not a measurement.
{"series": "CH3CH(CH3)CH3*, on the clean faces of conductors", "what_changes": "the face", "about": "These values are gathered from the members' own records, and the series may have further members that aren't given here. A pair of members is compared in the methods that have both. The methods disagree on it if two put it in opposite orders, each by more than any stated margin, and it's otherwise too close to tell if one is within that margin. Signs are counted likewise. A percentage is null where the mean size is within the margin. Agreement between methods doesn't show that they're right.", "quantities": [{"quantity": "the energy of CH3CH(CH3)CH3(g) → CH3CH(CH3)CH3*, in eV", "methods_and_checks": ["Plane-wave PAW DFT. rev-vdW-DF2 made the structures and vibrations, from starts that learned potentials proposed, and r²SCAN+rVV10, optB88-vdW and RPBE are single points on those structures. optB88-vdW is close kin to rev-vdW-DF2, so their agreement shows little, and RPBE has no dispersion, so it binds large fragments too weakly. A star marks what is adsorbed. Each fragment is alone in its cell on a clean face, where a film that grows is crowded and rough. Energies are electronic, with no zero-point energy unless they say so. Against 9 binding energies of H, O and small molecules on Ru, Rh and Ir, derived from measurements, the mean absolute error was 0.33 eV (29% of the mean size) in rev-vdW-DF2, 0.49 (43%) in r²SCAN+rVV10, 0.33 (29%) in optB88-vdW and 0.29 (25%) in RPBE. In rev-vdW-DF2, all of them were too strong. RPBE's error is mostly that of NH₃ and two alkanes, which it binds too weakly or not at all. In rev-vdW-DF2, 7 differences between them of over 0.2 eV (0.61 on average) were 25% off, and 100% had the right sign. So rev-vdW-DF2 missed our pass mark (0.2 eV and 25%, with differences under 50% off and 85% right in sign). Trends between faces are barely tested. No measured case had a halogen, a precursor or a large ligand, or was on Mo or a compound."], "members": [{"member": "Al₃Sc(111)", "rev-vdW-DF2": -0.44, "r²SCAN+rVV10": -0.43, "optB88-vdW": -0.52, "RPBE": 0.16}, {"member": "Al₃Ta(110)", "rev-vdW-DF2": -0.36, "r²SCAN+rVV10": -0.35, "optB88-vdW": -0.44, "RPBE": 0.16}, {"member": "Al₃Ti(110)", "rev-vdW-DF2": -0.34, "r²SCAN+rVV10": -0.33, "optB88-vdW": -0.42, "RPBE": 0.15}, {"member": "CoAl(110)", "rev-vdW-DF2": -0.47, "r²SCAN+rVV10": -0.54, "optB88-vdW": -0.54, "RPBE": 0.26}, {"member": "CsCl-type RuSi(110)", "rev-vdW-DF2": -0.5, "r²SCAN+rVV10": -0.57, "optB88-vdW": -0.57, "RPBE": 0.24}, {"member": "D0₂₃-ZrAl₃(110)", "rev-vdW-DF2": -0.36, "r²SCAN+rVV10": -0.34, "optB88-vdW": -0.43, "RPBE": 0.14}, {"member": "HfN(100)", "rev-vdW-DF2": -0.43, "r²SCAN+rVV10": -0.59, "optB88-vdW": -0.53, "RPBE": 0.31}, {"member": "IrAl(110)", "rev-vdW-DF2": -0.48, "r²SCAN+rVV10": -0.58, "optB88-vdW": -0.55, "RPBE": 0.25}, {"member": "NiAl(100)", "rev-vdW-DF2": -0.38, "r²SCAN+rVV10": -0.38, "optB88-vdW": -0.45, "RPBE": 0.17}, {"member": "NiAl(110)", "rev-vdW-DF2": -0.36, "r²SCAN+rVV10": -0.39, "optB88-vdW": -0.45, "RPBE": 0.23}, {"member": "Ni₂Al₃(10-11)", "rev-vdW-DF2": -0.4, "r²SCAN+rVV10": -0.4, "optB88-vdW": -0.47, "RPBE": 0.14}, {"member": "RhAl(110)", "rev-vdW-DF2": -0.49, "r²SCAN+rVV10": -0.58, "optB88-vdW": -0.56, "RPBE": 0.22}, {"member": "Ru(0001)", "rev-vdW-DF2": -0.54, "r²SCAN+rVV10": -0.68, "optB88-vdW": -0.62, "RPBE": 0.26}, {"member": "Ru(10-11)", "rev-vdW-DF2": -0.56, "r²SCAN+rVV10": -0.71, "optB88-vdW": -0.64, "RPBE": 0.23}, {"member": "Ru(10-15)", "rev-vdW-DF2": -0.74, "r²SCAN+rVV10": -1.0, "optB88-vdW": -0.76, "RPBE": 0.19}, {"member": "RuAl(100)", "rev-vdW-DF2": -0.37, "r²SCAN+rVV10": -0.38, "optB88-vdW": -0.44, "RPBE": 0.13}, {"member": "RuAl(110)", "rev-vdW-DF2": -0.58, "r²SCAN+rVV10": -0.65, "optB88-vdW": -0.65, "RPBE": 0.15}, {"member": "TiN(100)", "rev-vdW-DF2": -0.41, "r²SCAN+rVV10": -0.49, "optB88-vdW": -0.53, "RPBE": 0.23}, {"member": "tetragonal WSi₂(112)", "rev-vdW-DF2": -0.41, "r²SCAN+rVV10": -0.41, "optB88-vdW": -0.5, "RPBE": 0.2}, {"member": "β-Mo₂N(001)", "rev-vdW-DF2": -0.54, "r²SCAN+rVV10": -0.67, "optB88-vdW": -0.63, "RPBE": 0.28}, {"member": "γ-TiAl(110)", "rev-vdW-DF2": -0.32, "r²SCAN+rVV10": -0.31, "optB88-vdW": -0.4, "RPBE": 0.15}, {"member": "ε-TaN(10-11)", "rev-vdW-DF2": -0.69, "r²SCAN+rVV10": -0.82, "optB88-vdW": -0.77, "RPBE": 0.03}, {"member": "η₂-CuAl(001)", "rev-vdW-DF2": -0.4, "r²SCAN+rVV10": -0.41, "optB88-vdW": -0.48, "RPBE": 0.17}, {"member": "θ-CuAl₂(001)", "rev-vdW-DF2": -0.35, "r²SCAN+rVV10": -0.33, "optB88-vdW": -0.43, "RPBE": 0.15}, {"member": "θ-CuAl₂(101)", "rev-vdW-DF2": -0.34, "r²SCAN+rVV10": -0.34, "optB88-vdW": -0.42, "RPBE": 0.17}], "agreement": {"margin": 0.05, "all methods but RPBE": {"on_each_member's_sign": {"agree": 25, "disagree": 0}, "on_each_pair's_order": {"agree": 190, "disagree": 0, "too_close_to_tell": 110}}, "all methods": {"on_each_member's_sign": {"agree": 0, "disagree": 24, "too_close_to_tell": 1}, "on_each_pair's_order": {"agree": 36, "disagree": 111, "too_close_to_tell": 153}}, "r²SCAN+rVV10 against rev-vdW-DF2": {"on_each_member's_sign": {"agree": 25, "disagree": 0}, "on_each_pair's_order": {"agree": 199, "disagree": 0, "too_close_to_tell": 101}, "mean_difference": -0.0568, "mean_absolute_difference_as_percent_of_the_mean_size": 14.0, "mean_absolute_difference_in_changes_between_members_as_percent_of_their_mean_size": 67.4}, "optB88-vdW against rev-vdW-DF2": {"on_each_member's_sign": {"agree": 25, "disagree": 0}, "on_each_pair's_order": {"agree": 193, "disagree": 0, "too_close_to_tell": 107}, "mean_difference": -0.0776, "mean_absolute_difference_as_percent_of_the_mean_size": 17.2, "mean_absolute_difference_in_changes_between_members_as_percent_of_their_mean_size": 12.9}, "RPBE against rev-vdW-DF2": {"on_each_member's_sign": {"agree": 0, "disagree": 24, "too_close_to_tell": 1}, "on_each_pair's_order": {"agree": 39, "disagree": 87, "too_close_to_tell": 174}, "mean_difference": 0.641, "mean_absolute_difference_as_percent_of_the_mean_size": 142.4, "mean_absolute_difference_in_changes_between_members_as_percent_of_their_mean_size": 121.7}}}]}